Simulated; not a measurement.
{"formula": "Ba4SrF10", "space_group": "I4/m", "property": "lattice thermal conductivity", "of": {"temperature_K": 300}, "method": {"name": "the phonons' Boltzmann equation with three-phonon, four-phonon and isotope scattering, and wave-like tunnelling between branches, on forces from r²SCAN", "program": "The DFT code, phono3py 4.13 and FourPhonon 1.3, with our own scripts for the force constants", "known_error": "In our test of r²SCAN near 300 K on 44 crystals that are bonded in three dimensions, it lay typically 13% above single crystals' measured values and 50% above polycrystals', and one in ten was off by a factor of 2."}, "notes": ["Ba and Sr are ordered here on sites with like surroundings, over which a real sample may mix them at random. The conductivity is the ordered model's. Scattering by disorder is left out, so the disordered alloy's may be several times lower, above all where it mixes unlike masses.", "The conductivity is a mean over directions, for the perfect lattice as it is at 0 K, whether or not that survives to this temperature.", "The force constants were fitted to the forces in 92 randomly displaced supercells, with Born charges found by perturbation theory with r²SCAN.", "The strongest bonds set the cubic forces' share, which says little of a loosely held atom.", "The carriers' medians are weighted by the heat that each mode carries, and that of the free path needn't be the product of the other two. These medians follow whichever modes still carry the heat, so more scattering can raise them.", "Branches are counted from the lowest at each wavevector.", "The phonons' mesh has 450 wavevectors, and a listed mode's share of the heat is that of all its equivalent wavevectors together. The modes nearest Γ also stand for the longer waves that the mesh misses, so their shares, and those of the lowest frequencies, depend on the mesh.", "Tunnelling between branches is in the conductivity, and is left out of the shares of the heat and of the medians.", "Wavevectors q are in the reciprocal axes of the conventional cell.", "The remaining notes are on the crystal's structure and ground state.", "The gap of a halide in r²SCAN is typically 25 to 35% too narrow, by our tests."], "values": {"conductivity_W_per_m_K": 4.6, "conductivity_by_axis_W_per_m_K": {"a": 4.5, "b": 4.5, "c": 4.7}, "isotopically_pure_conductivity_W_per_m_K": 4.6, "conductivity_in_100_nm_grains_W_per_m_K": 3.0, "conductivity_by_axis_within_one_100_nm_grain_W_per_m_K": {"a": 2.9, "b": 2.9, "c": 3.1}, "frequency_below_which_heat_is_carried_in_100_nm_grains_cm-1": {"50%": 59, "90%": 144}, "percent_of_heat_by_the_lowest_three_branches_in_100_nm_grains": 65, "lattice_thermal_diffusivity_mm2_per_s": 2.3, "isochoric_heat_capacity_MJ_per_m3_K": 2.02, "heat_carriers": {"median_free_path_nm": 46, "median_speed_km_per_s": 2.3, "median_lifetime_ps": 18, "percent_of_heat_capacity_that_carries_half_the_heat": 0.83}, "frequency_below_which_heat_is_carried_cm-1": {"50%": 43, "90%": 109}, "percent_of_heat_by_frequency_cm-1": {"0 to 20": 6, "20 to 40": 36, "40 to 60": 24, "60 to 80": 16, "80 to 100": 6, "100 to 120": 3, "120 to 140": 2, "140 to 160": 1, "160 to 180": 1, "over 180": 5}, "percent_of_heat_by_branch": {"1": 27, "2": 21, "3": 29, "4": 5, "5": 2, "6": 2, "7 to 45": 14}, "modes_that_carry_the_most_heat": [{"branch": 3, "at": "q = (1/5, 0, 0)", "equivalent_wavevectors": 4, "frequency_cm-1": 31, "speed_km_per_s": 4.4, "lifetime_ps": 60, "percent_of_heat": 7.0}, {"branch": 1, "at": "q = (1/5, 0, 1/9)", "equivalent_wavevectors": 8, "frequency_cm-1": 21, "speed_km_per_s": 2.3, "lifetime_ps": 92, "percent_of_heat": 4.5}, {"branch": 3, "at": "q = (0, 0, 1/9)", "equivalent_wavevectors": 2, "frequency_cm-1": 27, "speed_km_per_s": 4.5, "lifetime_ps": 88, "percent_of_heat": 4.3}, {"branch": 3, "at": "q = (1/5, 0, 1/9)", "equivalent_wavevectors": 8, "frequency_cm-1": 41, "speed_km_per_s": 4.4, "lifetime_ps": 22, "percent_of_heat": 4.1}, {"branch": 3, "at": "q = (1/5, 1/5, 0)", "equivalent_wavevectors": 4, "frequency_cm-1": 43, "speed_km_per_s": 4.3, "lifetime_ps": 26, "percent_of_heat": 2.4}, {"branch": 1, "at": "q = (1/5, 0, 0)", "equivalent_wavevectors": 4, "frequency_cm-1": 16, "speed_km_per_s": 2.3, "lifetime_ps": 71, "percent_of_heat": 2.2}, {"branch": 2, "at": "q = (1/5, 0, 1/9)", "equivalent_wavevectors": 8, "frequency_cm-1": 21, "speed_km_per_s": 2.3, "lifetime_ps": 43, "percent_of_heat": 2.2}, {"branch": 1, "at": "q = (1/5, 1/5, 1/9)", "equivalent_wavevectors": 8, "frequency_cm-1": 26, "speed_km_per_s": 2.2, "lifetime_ps": 52, "percent_of_heat": 2.2}], "heat_capacity_weighted_anharmonic_linewidth_percent_of_frequency": 2.9, "cubic_forces_at_classical_thermal_displacements_percent_of_harmonic": 23, "four_phonon_percent_of_heat_carrying_phonons_scattering": 7, "tunnelling_percent_of_conductivity": 7}, "structure": {"cell": {"a": 9.664, "c": 6.119}, "sites": [["Ba", "8h", 0.2024, 0.3991, 0], ["Sr", "2a", 0, 0, 0], ["F", "4d", 0, 0.5, 0.25], ["F", "16i", 0.0967, 0.1931, 0.2406]], "relaxed_in": "r²SCAN", "starting_structure": "a calculated one from the Alexandria database"}, "ground_state": {"method": "r²SCAN", "program": "dft", "energy_above_hull_meV_per_atom": 8, "magnetic_order": "none"}, "notes_on_the_results": {"notes": ["The conductivity would be 8% higher without four-phonon scattering, and unchanged in the relaxation-time approximation.", "Our own correction for the longest sound waves, which phono3py's mesh samples poorly, gives 14% of the conductivity.", "The grains' walls are taken to scatter every phonon. The conductivity in grains includes 0.35 W/(m K) of tunnelling, which was calculated again with the walls' scattering added to the modes' widths. The values by axis within one grain include tunnelling.", "Tunnelling isn't calculated again for the mean values without four-phonon scattering and with one isotope of each element, but is held at 0.34 W/(m K).", "By the fitted force constants, the lowest optical mode at Γ is 90 cm⁻¹, moving the atoms mostly perpendicular to c, with 95% of its kinetic energy on Ba; and the lowest mode of the waves that double the cell, at q = (1/2, 1/2, 0), is 53 cm⁻¹, moving the atoms mostly perpendicular to c, with 85% of its kinetic energy on Ba and 15% on F. A mode can be low because its atoms are heavy, so these shares needn't show which atom is held most loosely.", "A separate calculation of its harmonic spectrum, by frozen waves, found no imaginary mode at its own wavevectors."]}, "run_times": {"this_property": ["Drawing of randomly displaced supercells: 2 s on 4 vCPUs (AMD EPYC).", "r²SCAN single point, 90 runs: from 6 s (45 atoms, 2×2×2 k-mesh) to 20 s (75 atoms, 2×2×2 k-mesh) on 16 vCPUs (AMD EPYC), summing to 16 min.", "r²SCAN single point, 6 runs: from 12 s to 14 s (both of those: 45 atoms, 4 k-points) on 4 vCPUs (AMD EPYC), summing to 80 s.", "r²SCAN DFPT permittivity and Born charges with their ground state (15 atoms, 32 k-points, further k-points of its own for the field's response): 12 s on 16 vCPUs (AMD EPYC).", "phono3py and FourPhonon, phonon Boltzmann transport with three-phonon scattering and randomly sampled four-phonon processes, after a fit of force constants to given forces (15 atoms, 450 three-phonon q-points): 4.3 min on 16 vCPUs (Intel Xeon).", "Together these used 5.6 vCPU-hours."]}}